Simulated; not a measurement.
{"molecule": "NbCl4(NEtMe)", "what": "How tetrachloro(ethylmethylamido)niobium ionises, takes up an electron and breaks into ions, in the gas", "formula": "C3H8Cl4NNb", "ligands": {"NEtMe": "ethylmethylamido"}, "about": "Each species is calculated as one molecule in vacuum, in its lowest form found. Molecules are chosen to fill series, and some have never been made.", "series": ["The ions of MCl4(NEtMe), in the gas", "The ions of NbCl4X, in the gas", "Ions by the loss of Cl from MCl4(NEtMe), in the gas", "Ions by the loss of Cl from NbCl4X, in the gas", "Ions by the loss of NEtMe from MCl4(NEtMe), in the gas", "Ions by the loss of X from NbCl4X, in the gas"], "method": {"program": "PySCF 2.15.1, with density fitting. Our own code converges most of its orbitals, by direct minimisation, moves the atoms, and does some of its sums in a faster order.", "structures": "Relaxed in ωB97X-D3(BJ) and def2-TZVP (def2-SVP on C and H past 12 atoms), with core potentials beyond Kr, and with diffuse s and p functions for an anion. Differences of its forces gave the harmonic vibrations. Hirshfeld's charges and spins rest on spherical, spin-restricted Hartree–Fock atoms in their ground configurations, with fractional fillings.", "search": "A neutral's shapes, conformers and spins were searched with the learned potential OrbMol-v2, and then with DFT. Each ion was relaxed in its likely spins, first in def2-SVP, from the neutral's structure, from forms that the potential proposed and, with up to 8 atoms, from stretched and bent ones. It's the lowest form that any start reached, even if its bonds changed. Other isomers weren't searched for, and may lie lower.", "energies": "Differences of single points on those structures, with all electrons and scalar relativity (X2C), in x2c-TZVPPall with diffuse s, p and d functions (on H, x2c-TZVPall with a diffuse s). Each electronic state is the lowest found in ωB97X-D3(BJ), and the other methods start from it. Open shells are unrestricted, and so is a singlet where that was found to lower it. The main method is ωB97M-V, whose VV10 term is added after convergence, and B2GP-PLYP is a double hybrid. Each species has the spin that is lowest in ωB97M-V, unless all three other functionals put another lower. PBE0, and r²SCAN more so, tend to spread a hole or an extra electron too widely, which makes such ions too stable. An anion counts only if it holds its electron, in ωB97M-V and at its own structure, since the energy of one that doesn't depends on the basis.", "shared_terms": "Every method's value includes the same spin–orbit shift, from two-component X2C with Boettger's screening, in a split-valence basis, with 30% exact and 70% non-collinear Slater exchange, whose spin part is scaled where a transition metal's spin would otherwise change. In tests that scaling itself lowered a state by up to 0.14 eV (2% of an ionisation energy), and which states had it isn't recorded. The shift can also miss much of a degenerate level's lowering, which matters most in small radicals of heavy metals. Adiabatic values and thresholds are for 0 K, with the same unscaled zero-point energies. Vertical ones have none. An affinity is positive where the anion lies below the neutral.", "neutrals_whose_search_was_refined_in_PBE0-D3(BJ)_in_dft": ["NbCl4(NEtMe)", "NbCl4", "NEtMe"]}, "checks_against_measurements": ["On 24 measured vertical ionisation energies of transition metals' compounds (d⁰ and d¹⁰ halides and oxides, metallocenes and two carbonyls), ωB97M-V is off by a mean of 0.22 eV (2.3%), which passes the limit of 5% that was set beforehand, as do its trends. It had no case like this one, so this counts as unchecked.", "On 23 measured adiabatic ionisation energies of transition metals' compounds (small oxides, carbonyls, Cp compounds and three monofluorides), ωB97M-V is off by a mean of 0.22 eV (2.9%), which passes the limit of 5% that was set beforehand, as do its trends. It had no case like this one, so this counts as unchecked.", "On 36 measured adiabatic electron affinities of transition metals' compounds (mostly oxides and carbonyls, with only two halides), ωB97M-V is off by a mean of 0.20 eV (9.8%), which passes the limit of 12% that was set beforehand, as do its trends. It had no case like this one, so this counts as unchecked.", "On 14 measured vertical detachment energies (two thirds of them of metal halides' closed-shell anions), ωB97M-V is off by a mean of 0.13 eV (2.7%), but that is too few to judge. It gave no value for 1 more. Its mean signed error is -2.0%, and its largest is 0.22 eV. Its differences between related molecules are 17% off, and 5 of the 5 that are clearly not zero have the right sign. The other methods' mean errors are PBE0-D3(BJ) 11.1% on 14, r²SCAN-D4 15.0% on 14, B2GP-PLYP-D3(BJ) 5.4% on 14, CCSD(T) 1.2% on 14.", "On 16 measured thresholds of dissociative ionisation (of halomethanes, three hydrides and three carbonyls), ωB97M-V is off by a mean of 0.25 eV (2.1%), which passes the limit of 3% that was set beforehand, as do its trends. It had no case like this one, so this counts as unchecked.", "Vertical affinities and the other thresholds have no check of their own."], "check_of_the_search": "120 of these molecules, of up to 25 atoms, were drawn at random and calculated again from other starts, with twice the search. Of 63 main-group ones, 59 kept their ionisation energies and adiabatic affinity within 0.05 eV (about 0.5% of an ionisation energy), and in 1 a value changed by over 0.2 eV or only one search found the ion. Of 57 with a transition metal, 54 kept their ionisation energies and adiabatic affinity within 0.05 eV (about 0.5% of an ionisation energy), and in none a value changed by over 0.2 eV or only one search found the ion.", "check_in_a_second_code": "Psi4 1.11 repeated ωB97M-V's single points for 56 small molecules drawn at random, from its own first guess and with no search for the electronic state. Of 99 adiabatic ionisation energies and affinities, 88 agree within 0.02 eV (about 0.2% of an ionisation energy, or 1% of an affinity), and 9 differ by over 0.1 eV. In 8 of those Psi4's total energies are the higher, as they would be if it stopped in a higher state. The median difference is 0.3 meV. ", "ionisation": {"vertical_ionisation_energy": {"eV": {"ωB97M-V": 9.7, "PBE0-D3(BJ)": 9.42, "r²SCAN-D4": 9.22, "B2GP-PLYP-D3(BJ)": 9.69}, "agreement": "They agree on its sign, and span 0.48 eV (5% of ωB97M-V's).", "of_which_eV": {"spin–orbit": 0.0}}, "adiabatic_ionisation_energy": {"eV": {"ωB97M-V": 8.42, "PBE0-D3(BJ)": 8.23, "r²SCAN-D4": 8.12, "B2GP-PLYP-D3(BJ)": 8.43}, "agreement": "They agree on its sign, and span 0.31 eV (4% of ωB97M-V's).", "of_which_eV": {"zero-point": -0.03, "spin–orbit": 0.0}}, "the_ion's_relaxation_from_the_neutral's_structure_in_ωB97M-V_eV": -1.24, "the_orbital_that_is_emptied_in_ωB97M-V": {"percent_on": {"N 2p": 50, "Cl 3p": 25, "H 1s": 9, "C 2p": 8, "Nb 4d": 8}, "rms_radius_Å": 2.1, "without_that_electron_it_is_a": "doublet"}}, "attachment": {"vertical_electron_affinity": {"eV": {"ωB97M-V": 2.38, "PBE0-D3(BJ)": 2.17, "r²SCAN-D4": 1.93, "B2GP-PLYP-D3(BJ)": 2.04}, "agreement": "They agree on its sign, and span 0.45 eV (19% of ωB97M-V's).", "of_which_eV": {"spin–orbit": 0.0}}, "adiabatic_electron_affinity": {"eV": {"ωB97M-V": 2.78, "PBE0-D3(BJ)": 2.54, "r²SCAN-D4": 2.38, "B2GP-PLYP-D3(BJ)": 2.45}, "agreement": "They agree on its sign, and span 0.40 eV (14% of ωB97M-V's).", "of_which_eV": {"zero-point": 0.04, "spin–orbit": 0.0}}, "anion's_vertical_detachment_energy": {"eV": {"ωB97M-V": 3.09, "PBE0-D3(BJ)": 2.85, "r²SCAN-D4": 2.59, "B2GP-PLYP-D3(BJ)": 2.69}, "agreement": "They agree on its sign, and span 0.50 eV (16% of ωB97M-V's).", "of_which_eV": {"spin–orbit": 0.0}}, "the_ion's_relaxation_from_the_neutral's_structure_in_ωB97M-V_eV": -0.36, "the_extra_electron's_orbital_in_the_relaxed_anion_in_ωB97M-V": {"percent_on": {"Nb 4d": 73, "Cl 3p": 18, "beyond the free atoms' filled and partly filled shells": 6}, "rms_radius_Å": 1.6, "without_that_electron_it_is_a": "singlet"}}, "breaking": {"a_threshold_is": "The least energy that an electron has to bring, for two parts at rest in their lowest forms. An ion can appear later than that, since no barrier or rate of breaking is calculated, and attachment happens only at the molecule's resonances, which aren't calculated either. A negative threshold means that the step gives out energy. To break a bond into neutrals or an ion pair, an electron usually has to excite the molecule first, which can take several eV more than the energy given. Only the breaks that are listed were calculated, and another, such as one within a ligand or the loss of H2 or HX, may need less.", "breaks": [{"parts": [{"species": "NbCl3(NEtMe)", "name": "trichloro(ethylmethylamido)niobium", "spins": {"NbCl3(NEtMe)": "doublet", "NbCl3(NEtMe)⁺": "singlet", "NbCl3(NEtMe)⁻": "triplet"}, "in_ωB97M-V_eV": {"adiabatic ionisation energy": 7.05, "adiabatic electron affinity": 1.77}}, {"species": "Cl", "name": "chlorine atom", "spins": {"Cl": "doublet", "Cl⁺": "triplet", "Cl⁻": "singlet"}, "in_ωB97M-V_eV": {"adiabatic ionisation energy": 12.99, "adiabatic electron affinity": 3.59}}], "thresholds": [{"bond dissociation energy at 0 K": "NbCl4(NEtMe) → NbCl3(NEtMe) + Cl", "eV": {"ωB97M-V": 2.93, "PBE0-D3(BJ)": 3.03, "r²SCAN-D4": 3.23, "B2GP-PLYP-D3(BJ)": 3.18}, "agreement": "They agree on its sign, and span 0.30 eV (10% of ωB97M-V's).", "of_which_eV": {"zero-point": -0.05, "spin–orbit": -0.04}}, {"dissociative ionisation": "e⁻ + NbCl4(NEtMe) → NbCl3(NEtMe)⁺ + Cl + 2 e⁻", "eV": {"ωB97M-V": 9.98, "PBE0-D3(BJ)": 9.94, "r²SCAN-D4": 9.99, "B2GP-PLYP-D3(BJ)": 9.93}, "agreement": "They agree on its sign, and span 0.06 eV (1% of ωB97M-V's).", "of_which_eV": {"zero-point": -0.03, "spin–orbit": -0.04}, "dissociation_energy_of_NbCl4(NEtMe)⁺_into_these_in_ωB97M-V_eV": 1.56}, {"dissociative ionisation": "e⁻ + NbCl4(NEtMe) → NbCl3(NEtMe) + Cl⁺ + 2 e⁻", "eV": {"ωB97M-V": 15.92, "PBE0-D3(BJ)": 16.0, "r²SCAN-D4": 16.26, "B2GP-PLYP-D3(BJ)": 16.07}, "agreement": "They agree on its sign, and span 0.34 eV (2% of ωB97M-V's).", "of_which_eV": {"zero-point": -0.05, "spin–orbit": -0.01}, "dissociation_energy_of_NbCl4(NEtMe)⁺_into_these_in_ωB97M-V_eV": 7.5}, {"dissociative attachment": "e⁻ + NbCl4(NEtMe) → NbCl3(NEtMe)⁻ + Cl", "eV": {"ωB97M-V": 1.17, "PBE0-D3(BJ)": 1.44, "r²SCAN-D4": 1.75, "B2GP-PLYP-D3(BJ)": 1.67}, "agreement": "They agree on its sign, and span 0.58 eV (50% of ωB97M-V's).", "of_which_eV": {"zero-point": -0.11, "spin–orbit": -0.04}, "dissociation_energy_of_NbCl4(NEtMe)⁻_into_these_in_ωB97M-V_eV": 3.95}, {"dissociative attachment": "e⁻ + NbCl4(NEtMe) → NbCl3(NEtMe) + Cl⁻", "eV": {"ωB97M-V": -0.65, "PBE0-D3(BJ)": -0.49, "r²SCAN-D4": -0.34, "B2GP-PLYP-D3(BJ)": -0.33}, "agreement": "They agree on its sign, and span 0.32 eV (49% of ωB97M-V's).", "of_which_eV": {"zero-point": -0.05, "spin–orbit": 0.0}, "dissociation_energy_of_NbCl4(NEtMe)⁻_into_these_in_ωB97M-V_eV": 2.13}, {"ion pair": "e⁻ + NbCl4(NEtMe) → NbCl3(NEtMe)⁺ + Cl⁻ + e⁻", "eV": {"ωB97M-V": 6.4, "PBE0-D3(BJ)": 6.42, "r²SCAN-D4": 6.42, "B2GP-PLYP-D3(BJ)": 6.42}, "agreement": "They agree on its sign, and span 0.02 eV (0% of ωB97M-V's).", "of_which_eV": {"zero-point": -0.03, "spin–orbit": 0.0}}]}, {"parts": [{"species": "NbCl4", "name": "niobium tetrachloride", "spins": {"NbCl4": "doublet", "NbCl4⁺": "singlet", "NbCl4⁻": "triplet"}, "in_ωB97M-V_eV": {"adiabatic ionisation energy": 7.92, "adiabatic electron affinity": 2.69}}, {"species": "NEtMe", "name": "ethylmethylaminyl radical", "spins": {"NEtMe": "doublet", "NEtMe⁺": "singlet", "NEtMe⁻": "singlet"}, "in_ωB97M-V_eV": {"adiabatic ionisation energy, to NEtMe⁺ (rearranged)": 5.19, "adiabatic electron affinity": 0.57}, "notes": ["NEtMe⁺ has 1 stretched or broken C–H bond (1.97 Å) and 1 new N–H contact at a bonding distance (1.02 Å).", "In the search's def2-SVP, the lowest form with the neutral's bonds is a triplet 3.6 eV higher, which may not be a minimum."]}], "thresholds": [{"bond dissociation energy at 0 K": "NbCl4(NEtMe) → NbCl4 + NEtMe", "eV": {"ωB97M-V": 2.37, "PBE0-D3(BJ)": 2.42, "r²SCAN-D4": 2.47, "B2GP-PLYP-D3(BJ)": 2.77}, "agreement": "They agree on its sign, and span 0.40 eV (17% of ωB97M-V's).", "of_which_eV": {"zero-point": -0.15, "spin–orbit": 0.0}}, {"dissociative ionisation": "e⁻ + NbCl4(NEtMe) → NbCl4⁺ + NEtMe + 2 e⁻", "eV": {"ωB97M-V": 10.29, "PBE0-D3(BJ)": 10.19, "r²SCAN-D4": 10.05, "B2GP-PLYP-D3(BJ)": 10.39}, "agreement": "They agree on its sign, and span 0.34 eV (3% of ωB97M-V's).", "of_which_eV": {"zero-point": -0.12, "spin–orbit": 0.0}, "dissociation_energy_of_NbCl4(NEtMe)⁺_into_these_in_ωB97M-V_eV": 1.88}, {"dissociative ionisation": "e⁻ + NbCl4(NEtMe) → NbCl4 + NEtMe⁺ (rearranged) + 2 e⁻", "eV": {"ωB97M-V": 7.56, "PBE0-D3(BJ)": 7.7, "r²SCAN-D4": 7.83, "B2GP-PLYP-D3(BJ)": 7.94}, "agreement": "They agree on its sign, and span 0.38 eV (5% of ωB97M-V's).", "of_which_eV": {"zero-point": -0.02, "spin–orbit": 0.0}, "dissociation_energy_of_NbCl4(NEtMe)⁺_into_these_in_ωB97M-V_eV": -0.86}, {"dissociative attachment": "e⁻ + NbCl4(NEtMe) → NbCl4⁻ + NEtMe", "eV": {"ωB97M-V": -0.32, "PBE0-D3(BJ)": -0.13, "r²SCAN-D4": 0.04, "B2GP-PLYP-D3(BJ)": 0.27}, "agreement": "They disagree on its sign, and span 0.59 eV (184% of ωB97M-V's).", "of_which_eV": {"zero-point": -0.17, "spin–orbit": 0.0}, "dissociation_energy_of_NbCl4(NEtMe)⁻_into_these_in_ωB97M-V_eV": 2.46}, {"dissociative attachment": "e⁻ + NbCl4(NEtMe) → NbCl4 + NEtMe⁻", "eV": {"ωB97M-V": 1.8, "PBE0-D3(BJ)": 1.93, "r²SCAN-D4": 1.96, "B2GP-PLYP-D3(BJ)": 2.2}, "agreement": "They agree on its sign, and span 0.40 eV (22% of ωB97M-V's).", "of_which_eV": {"zero-point": -0.23, "spin–orbit": 0.0}, "dissociation_energy_of_NbCl4(NEtMe)⁻_into_these_in_ωB97M-V_eV": 4.58}, {"ion pair": "e⁻ + NbCl4(NEtMe) → NbCl4⁻ + NEtMe⁺ (rearranged) + e⁻", "eV": {"ωB97M-V": 4.87, "PBE0-D3(BJ)": 5.15, "r²SCAN-D4": 5.41, "B2GP-PLYP-D3(BJ)": 5.44}, "agreement": "They agree on its sign, and span 0.57 eV (12% of ωB97M-V's).", "of_which_eV": {"zero-point": -0.04, "spin–orbit": 0.0}}]}], "notes": ["In ωB97M-V the lowest dissociative ionisation here is e⁻ + NbCl4(NEtMe) → NbCl4 + NEtMe⁺ (rearranged) + 2 e⁻, at 7.56 eV. It's the lowest in the other methods too.", "Of the thresholds given, the lowest whose ion keeps its own bonds is e⁻ + NbCl4(NEtMe) → NbCl3(NEtMe)⁺ + Cl + 2 e⁻, at 9.98 eV.", "In ωB97M-V the form found of NbCl4(NEtMe)⁺ lies 0.86 eV above NbCl4 and NEtMe⁺ (rearranged), so it's at best metastable, and a loose complex of those would be lower.", "In ωB97M-V the lowest dissociative attachment here is e⁻ + NbCl4(NEtMe) → NbCl3(NEtMe) + Cl⁻, at -0.65 eV. It's the lowest in the other methods too."]}, "structures": [{"species": "NbCl4(NEtMe)", "spin": "singlet", "in_ωB97X-D3(BJ)": {"parts": [{"part": "Nb", "count": 1, "Hirshfeld_charge_e": 0.76}, {"part": "Cl", "count": 2, "distances_Å": {"Nb–Cl": 2.34}, "Hirshfeld_charge_e": -0.24}, {"part": "Cl", "count": 2, "distances_Å": {"Nb–Cl": 2.298}, "Hirshfeld_charge_e": -0.19}, {"part": "NEtMe", "count": 1, "distances_Å": {"Nb–N": 1.878}, "Hirshfeld_charge_e": 0.1}], "angles_degrees": {"Cl–Nb–Cl": [87, 88, 89, 135, 170], "Cl–Nb–N": [95, 96, 112, 113]}, "zero_point_energy_eV": 3.187, "atoms_Å": "Nb 0.000 0.000 0.000; Cl 0.041 2.289 0.482; Cl -2.225 -0.013 0.572; Cl 1.966 -0.178 1.169; Cl -0.112 -2.338 -0.068; C -0.070 -1.455 -3.645; C -0.670 -0.323 -2.820; N 0.282 0.225 -1.842; C 1.389 1.018 -2.367; H 0.286 -2.261 -2.987; H 0.768 -1.109 -4.269; H -0.838 -1.870 -4.316; H -1.012 0.511 -3.458; H -1.552 -0.687 -2.272; H 2.068 1.310 -1.555; H 0.994 1.934 -2.836; H 1.961 0.437 -3.106"}}, {"species": "NbCl4(NEtMe)⁺", "spin": "doublet", "⟨S²⟩_in_ωB97M-V": 0.76, "starts_relaxed": {"by the learned potential": 26, "by DFT": 3}, "in_ωB97X-D3(BJ)": {"parts": [{"part": "Nb", "count": 1, "Hirshfeld_charge_e": 0.79, "Hirshfeld_spin": -0.02}, {"part": "Cl", "count": 2, "distances_Å": {"Nb–Cl": 2.207}, "Hirshfeld_charge_e": -0.02, "Hirshfeld_spin": 0.0}, {"part": "Cl", "count": 2, "distances_Å": {"Nb–Cl": 2.282}, "Hirshfeld_charge_e": -0.1, "Hirshfeld_spin": 0.06}, {"part": "NEtMe", "count": 1, "distances_Å": {"Nb–N": 2.132}, "Hirshfeld_charge_e": 0.45, "Hirshfeld_spin": 0.9}], "angles_degrees": {"Cl–Nb–Cl": [97, 98, 109, 154], "Cl–Nb–N": [77, 121, 130]}, "zero_point_energy_eV": 3.152, "atoms_Å": "Nb 0.000 0.000 0.000; Cl 0.704 -1.323 -1.619; Cl 1.742 0.846 1.060; Cl -0.463 1.823 -1.292; Cl -0.507 -1.627 1.518; C -1.568 1.839 2.222; C -2.632 1.169 1.368; N -2.082 0.309 0.344; C -3.000 -0.398 -0.518; H -0.961 1.100 2.768; H -2.050 2.478 2.975; H -0.914 2.489 1.620; H -3.316 0.549 1.978; H -3.269 1.913 0.853; H -2.461 -1.004 -1.261; H -3.639 -1.060 0.093; H -3.646 0.328 -1.040"}}, {"species": "NbCl4(NEtMe)⁻", "spin": "doublet", "⟨S²⟩_in_ωB97M-V": 0.75, "starts_relaxed": {"by the learned potential": 26, "by DFT": 3}, "in_ωB97X-D3(BJ)": {"parts": [{"part": "Nb", "count": 1, "Hirshfeld_charge_e": 0.61, "Hirshfeld_spin": 0.82}, {"part": "Cl", "count": 2, "distances_Å": {"Nb–Cl": 2.429}, "Hirshfeld_charge_e": -0.36, "Hirshfeld_spin": 0.05}, {"part": "Cl", "count": 2, "distances_Å": {"Nb–Cl": 2.376}, "Hirshfeld_charge_e": -0.33, "Hirshfeld_spin": 0.01}, {"part": "NEtMe", "count": 1, "distances_Å": {"Nb–N": 1.934}, "Hirshfeld_charge_e": -0.24, "Hirshfeld_spin": 0.05}], "angles_degrees": {"Cl–Nb–Cl": [88, 89, 148, 170], "Cl–Nb–N": [95, 106, 107]}, "zero_point_energy_eV": 3.152, "atoms_Å": "Nb 0.000 0.000 0.000; Cl 1.221 1.970 0.726; Cl -2.005 1.139 0.573; Cl 1.812 -1.353 0.723; Cl -1.289 -2.042 -0.293; C -0.287 -1.344 -3.684; C -0.707 -0.098 -2.905; N 0.265 0.309 -1.890; C 1.430 0.975 -2.452; H -0.154 -2.186 -2.988; H 0.656 -1.188 -4.233; H -1.063 -1.618 -4.419; H -0.866 0.753 -3.597; H -1.668 -0.290 -2.408; H 2.139 1.232 -1.657; H 1.137 1.909 -2.969; H 1.947 0.325 -3.181"}}], "run_times": ["ωB97X-D3(BJ) relaxations of a neutral species, with its vibrations, and its single points in four functionals and with spin–orbit coupling, and its ions at that structure, its Hartree–Fock orbitals and its dipole in small fields, in PySCF, 3 runs (5 to 17 atoms): 630 to 2,194 s each on 8 vCPUs (AMD EPYC).", "search over the ions' shapes, conformers and spins, with the learned potential OrbMol-v2, 4 runs (5 to 17 atoms): 20 to 121 s each on 4 vCPUs (AMD EPYC).", "ωB97X-D3(BJ) relaxations of a cation, with its vibrations, and its single points in four functionals and with spin–orbit coupling, in PySCF, 3 runs (5 to 17 atoms): 437 to 2,447 s each on 8 vCPUs (AMD EPYC, Intel Xeon).", "ωB97X-D3(BJ) relaxations of an anion, with its vibrations, and its single points in four functionals and with spin–orbit coupling, in PySCF, 3 runs (5 to 17 atoms): 1,121 to 3,505 s each on 8 vCPUs (AMD EPYC, Intel Xeon).", "search over shapes, conformers and spins, with the learned potential OrbMol-v2 (16 atoms): 34 s on 4 vCPUs (AMD EPYC).", "ωB97X-D3(BJ) relaxations of a neutral species, with its vibrations, and its single points in four functionals and with spin–orbit coupling, and its ions at that structure, its Hartree–Fock orbitals and its dipole in small fields, in PySCF, 2 runs (1 to 12 atoms): 20 to 809 s each on 4 vCPUs (AMD EPYC).", "ωB97X-D3(BJ) relaxations of a cation, with its vibrations, and its single points in four functionals and with spin–orbit coupling, in PySCF, 2 runs (1 to 12 atoms): 14 to 528 s each on 4 vCPUs (AMD EPYC).", "ωB97X-D3(BJ) relaxations of an anion, with its vibrations, and its single points in four functionals and with spin–orbit coupling, in PySCF, 2 runs (1 to 12 atoms): 13 to 595 s each on 4 vCPUs (AMD EPYC)."]}